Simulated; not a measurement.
{"material": "monolayer MoTe₂ on Ru(11-20)", "family": "contacts to monolayer semiconductors", "design": {"channel": "MoTe2", "contact": "Ru", "face": "(11-20)"}, "system": "monolayer MoTe₂ on Ru(11-20)", "channel": "MoTe₂", "contact": "Ru", "contact_structure": "hcp", "contact_face": "(11-20)", "method": "One unstrained sheet on a slab of the contact, relaxed in r²SCAN+rVV10 by our DFT code, with 0.1 eV of Gaussian smearing, from a structure that the learned potential PET-MAD had chosen and relaxed. The free sheet's HSE06 band edges, with spin–orbit shifts from r²SCAN in VASP, are placed by the electrostatic potential at the sheet's innermost atoms. The values are the cells' weighted mean.", "check_against_measurements": {"summary": "Against published spectra of 18 monolayers on clean conductors (such as those of Bruix et al.), hole barriers were 0.20 eV off (root mean square, and 0.64 at worst), and the change from one channel to another 0.13 eV off, while three monolayer transistors' electron barriers (Xing et al. and Liu et al.) were 0.16 to 0.63 eV under the calculated ones. The change from one contact to another is much less sure: in those spectra it was 0.23 eV off, no better than predicting no change (0.20), and in devices, mostly of thicker flakes that were calculated as one sheet, it was 0.34 eV off against 0.42, a gain that rests on one laboratory's series, with only 5 of 14 large calculated changes measured at half their size or more. One more measured contact gave no result, as its relaxation didn't settle. A later comparison, with one spectrum each of MoSSe, WSSe, PtTe₂, phosphorene, arsenene and PbI₂ (such as that of Sakano et al.), was worse: their hole barriers were 0.38 eV off (0.73 for phosphorene), and a change of channel 0.41 eV, against 0.73 for predicting none. Beyond those, only the dichalcogenides of Mo and W, PtSe₂, InSe and GaSe were compared. The other properties, the metallic compounds and most of the other contacts weren't.", "properties": {"electron barrier": {"bar": "missed, with an error of 0.23 eV in a change of contact in spectra, against 0.20 for predicting no change, though it met the bar in devices and, over all the spectra, for a change of channel", "least_change_taken_as_resolved": "0.45 eV"}, "hole barrier": {"bar": "missed, with an error of 0.23 eV in a change of contact in spectra, against 0.20 for predicting no change, though it met the bar in devices and, over all the spectra, for a change of channel", "least_change_taken_as_resolved": "0.45 eV"}}, "failed": {"a barrier's change between two contacts, against spectra": "an error in a change of 0.23 eV, against a bar of 0.40 and 0.20 for predicting no change, though it beat that against devices"}}, "limits": "This is an ideal, clean and static contact to an undoped sheet, unlike a metal that is evaporated straight onto one. The free sheet's edges are moved rigidly, which leaves out the contact's screening of the gap and the mixing of their states. Barriers read from transistors can be far lower. Only pure Fe, Co and Ni have spin, and no charge density wave is looked for, though a contact's free top layer can relax into one. The sheet can shift one thin slab's work function by up to about 0.3 eV.", "caution": "Some of these results are doubtful; see the notes after them.", "definitions": "The electron barrier is the sheet's conduction edge less the Fermi level, and the hole barrier the Fermi level less its valence edge. The spacing is between the two facing planes of atoms. The work of separation parts the two without letting either relax.", "free_sheet": {"structure": "2H", "lattice_A": [3.539, 3.539], "ionisation_energy_eV": 5.079, "electron_affinity_eV": 3.703}, "values": {"electron_barrier_eV": 0.719, "hole_barrier_eV": 0.657, "work_function_of_slab_underside_eV": 4.464, "vacuum_level_change_on_adding_sheet_eV": -0.121, "rigid_work_of_separation_J_per_m2": 1.858, "spacing_between_outer_planes_A": 2.434}, "cells": [{"contact_thickness": "6 planes", "contact_strains": [0.0272, -0.0254], "area_A2": 119.3, "weight": 0.5, "values": {"electron_barrier_eV": 0.722, "hole_barrier_eV": 0.654, "work_function_of_slab_underside_eV": 4.54, "vacuum_level_change_on_adding_sheet_eV": -0.192, "rigid_work_of_separation_J_per_m2": 1.834, "spacing_between_outer_planes_A": 2.434}, "largest_force_eV_per_A": 0.022, "structure_from_learned_potential": {"cell_A": [[-1.769, 9.194, 0.0], [-12.386, -3.065, 0.0], [0.0, 0.0, 26.652]], "symbols": ["Mo", "Te", "Te", "Mo", "Te", "Te", "Mo", "Te", "Te", "Mo", "Te", "Te", "Mo", "Te", "Te", "Mo", "Te", "Te", "Mo", "Te", "Te", "Mo", "Te", "Te", "Mo", "Te", "Te", "Mo", "Te", "Te", "Mo", "Te", "Te", "Ru", "Ru", "Ru", "Ru", "Ru", "Ru", "Ru", "Ru", "Ru", "Ru", "Ru", "Ru", "Ru", "Ru", "Ru", "Ru", "Ru", "Ru", "Ru", "Ru", "Ru", "Ru", "Ru", "Ru", "Ru", "Ru", "Ru", "Ru", "Ru", "Ru", "Ru", "Ru", "Ru", "Ru", "Ru", "Ru", "Ru", "Ru", "Ru", "Ru", "Ru", "Ru", "Ru", "Ru", "Ru", "Ru", "Ru", "Ru", "Ru", "Ru", "Ru", "Ru", "Ru", "Ru", "Ru", "Ru", "Ru", "Ru", "Ru", "Ru", "Ru", "Ru", "Ru", "Ru", "Ru", "Ru", "Ru", "Ru", "Ru", "Ru", "Ru", "Ru"], "positions_A": [[-22.242, 1.754, 17.832], [-22.265, 3.804, 19.619], [-22.24, 3.819, 16.086], [-24.03, 4.868, 17.832], [-24.012, 6.864, 19.628], [-24.067, 6.902, 15.82], [-18.725, 1.78, 17.842], [-18.704, 3.791, 19.652], [-18.73, 3.827, 15.988], [-20.463, 4.823, 17.862], [-20.507, 6.869, 19.634], [-20.486, 6.852, 16.05], [-22.287, 7.85, 17.804], [-22.249, 9.9, 19.597], [-22.298, 9.91, 15.965], [-15.174, 1.783, 17.865], [-15.167, 3.813, 19.645], [-15.201, 3.801, 15.987], [-16.945, 4.792, 17.845], [-16.927, 6.868, 19.617], [-16.954, 6.866, 16.083], [-18.739, 7.886, 17.858], [-18.728, 9.939, 19.636], [-18.717, 9.942, 16.078], [-11.601, 1.736, 17.819], [-11.642, 3.802, 19.598], [-11.659, 3.816, 16.079], [-13.446, 4.842, 17.825], [-13.387, 6.876, 19.615], [-13.416, 6.918, 15.969], [-15.145, 7.917, 17.842], [-15.15, 9.946, 19.633], [-15.185, 9.961, 16.051], [-0.903, 4.591, 13.552], [-0.042, -0.009, 13.562], [-5.017, 3.606, 13.542], [-4.166, -1.06, 13.578], [-9.167, 2.499, 13.648], [-8.257, -2.026, 13.543], [-11.496, 3.562, 13.538], [-10.589, -0.962, 13.651], [-3.208, 5.656, 13.574], [-2.355, 0.992, 13.542], [-7.329, 4.615, 13.569], [-6.467, 0.011, 13.547], [-1.324, 6.916, 12.271], [-0.424, 2.307, 12.295], [-5.442, 5.885, 12.276], [-4.568, 1.291, 12.281], [-9.575, 4.86, 12.298], [-8.698, 0.263, 12.275], [-11.947, 5.867, 12.299], [-11.056, 1.27, 12.272], [-3.696, 7.907, 12.275], [-2.8, 3.305, 12.28], [-7.814, 6.875, 12.27], [-6.944, 2.292, 12.295], [-1.769, 9.194, 10.926], [-0.885, 4.597, 10.926], [-5.898, 8.172, 10.926], [-5.013, 3.576, 10.926], [-10.027, 7.151, 10.926], [-9.142, 2.554, 10.926], [-10.616, -1.022, 10.926], [-11.501, 3.576, 10.926], [-2.359, 1.022, 10.926], [-3.244, 5.619, 10.926], [-6.488, 0.0, 10.926], [-7.372, 4.597, 10.926], [-0.442, 2.298, 9.588], [-1.327, 6.896, 9.588], [-4.571, 1.277, 9.588], [-5.456, 5.874, 9.588], [-8.7, 0.255, 9.588], [-9.584, 4.852, 9.588], [-11.059, 1.277, 9.588], [-11.943, 5.874, 9.588], [-2.802, 3.32, 9.588], [-3.686, 7.917, 9.588], [-6.93, 2.298, 9.588], [-7.815, 6.896, 9.588], [-0.885, 4.597, 8.223], [-1.769, 9.194, 8.223], [-5.013, 3.576, 8.223], [-5.898, 8.172, 8.223], [-9.142, 2.554, 8.223], [-10.027, 7.151, 8.223], [-11.501, 3.576, 8.223], [-10.616, -1.022, 8.223], [-3.244, 5.619, 8.223], [-2.359, 1.022, 8.223], [-7.372, 4.597, 8.223], [-6.488, 0.0, 8.223], [-1.327, 6.896, 7.0], [-0.442, 2.298, 7.0], [-5.456, 5.874, 7.0], [-4.571, 1.277, 7.0], [-9.584, 4.852, 7.0], [-8.7, 0.255, 7.0], [-11.943, 5.874, 7.0], [-11.059, 1.277, 7.0], [-3.686, 7.917, 7.0], [-2.802, 3.32, 7.0], [-7.815, 6.896, 7.0], [-6.93, 2.298, 7.0]]}, "structure_after_dft": {"cell_A": [[-1.769, 9.194, 0.0], [-12.386, -3.065, 0.0], [0.0, 0.0, 26.652]], "symbols": ["Mo", "Te", "Te", "Mo", "Te", "Te", "Mo", "Te", "Te", "Mo", "Te", "Te", "Mo", "Te", "Te", "Mo", "Te", "Te", "Mo", "Te", "Te", "Mo", "Te", "Te", "Mo", "Te", "Te", "Mo", "Te", "Te", "Mo", "Te", "Te", "Ru", "Ru", "Ru", "Ru", "Ru", "Ru", "Ru", "Ru", "Ru", "Ru", "Ru", "Ru", "Ru", "Ru", "Ru", "Ru", "Ru", "Ru", "Ru", "Ru", "Ru", "Ru", "Ru", "Ru", "Ru", "Ru", "Ru", "Ru", "Ru", "Ru", "Ru", "Ru", "Ru", "Ru", "Ru", "Ru", "Ru", "Ru", "Ru", "Ru", "Ru", "Ru", "Ru", "Ru", "Ru", "Ru", "Ru", "Ru", "Ru", "Ru", "Ru", "Ru", "Ru", "Ru", "Ru", "Ru", "Ru", "Ru", "Ru", "Ru", "Ru", "Ru", "Ru", "Ru", "Ru", "Ru", "Ru", "Ru", "Ru", "Ru", "Ru", "Ru"], "positions_A": [[-22.226, 1.738, 17.831], [-22.259, 3.798, 19.613], [-22.212, 3.794, 16.076], [-24.003, 4.864, 17.802], [-23.991, 6.861, 19.62], [-24.041, 6.909, 15.836], [-18.71, 1.777, 17.817], [-18.683, 3.787, 19.647], [-18.689, 3.849, 16.017], [-20.446, 4.809, 17.864], [-20.493, 6.86, 19.636], [-20.463, 6.833, 16.067], [-22.262, 7.856, 17.8], [-22.229, 9.904, 19.6], [-22.283, 9.907, 15.975], [-15.16, 1.758, 17.868], [-15.142, 3.802, 19.652], [-15.189, 3.766, 16.024], [-16.909, 4.8, 17.853], [-16.904, 6.866, 19.634], [-16.921, 6.866, 16.08], [-18.707, 7.862, 17.859], [-18.725, 9.926, 19.629], [-18.703, 9.906, 16.076], [-11.581, 1.732, 17.817], [-11.627, 3.793, 19.604], [-11.632, 3.803, 16.071], [-13.416, 4.821, 17.813], [-13.36, 6.868, 19.6], [-13.402, 6.903, 15.978], [-15.128, 7.907, 17.836], [-15.131, 9.938, 19.635], [-15.161, 9.957, 16.06], [-0.915, 4.53, 13.57], [-0.028, -0.068, 13.574], [-4.986, 3.597, 13.551], [-4.17, -1.162, 13.61], [-9.156, 2.457, 13.654], [-8.263, -2.068, 13.552], [-11.49, 3.595, 13.54], [-10.608, -0.921, 13.686], [-3.22, 5.768, 13.615], [-2.39, 0.992, 13.55], [-7.342, 4.687, 13.599], [-6.476, 0.081, 13.566], [-1.324, 6.906, 12.246], [-0.433, 2.297, 12.291], [-5.45, 5.884, 12.246], [-4.576, 1.281, 12.263], [-9.568, 4.861, 12.279], [-8.694, 0.266, 12.255], [-11.949, 5.865, 12.272], [-11.071, 1.261, 12.266], [-3.697, 7.906, 12.253], [-2.799, 3.307, 12.258], [-7.823, 6.887, 12.247], [-6.935, 2.306, 12.284], [-1.769, 9.194, 10.929], [-0.885, 4.597, 10.929], [-5.898, 8.172, 10.929], [-5.013, 3.576, 10.929], [-10.027, 7.151, 10.929], [-9.142, 2.554, 10.929], [-10.616, -1.022, 10.929], [-11.501, 3.576, 10.929], [-2.359, 1.022, 10.929], [-3.244, 5.619, 10.929], [-6.488, 0.0, 10.929], [-7.372, 4.597, 10.929], [-0.442, 2.298, 9.584], [-1.327, 6.896, 9.584], [-4.571, 1.277, 9.584], [-5.456, 5.874, 9.584], [-8.7, 0.255, 9.584], [-9.584, 4.852, 9.584], [-11.059, 1.277, 9.584], [-11.943, 5.874, 9.584], [-2.802, 3.32, 9.584], [-3.686, 7.917, 9.584], [-6.93, 2.298, 9.584], [-7.815, 6.896, 9.584], [-0.885, 4.597, 8.219], [-1.769, 9.194, 8.219], [-5.013, 3.576, 8.219], [-5.898, 8.172, 8.219], [-9.142, 2.554, 8.219], [-10.027, 7.151, 8.219], [-11.501, 3.576, 8.219], [-10.616, -1.022, 8.219], [-3.244, 5.619, 8.219], [-2.359, 1.022, 8.219], [-7.372, 4.597, 8.219], [-6.488, 0.0, 8.219], [-1.327, 6.896, 6.973], [-0.442, 2.298, 6.973], [-5.456, 5.874, 6.973], [-4.571, 1.277, 6.973], [-9.584, 4.852, 6.973], [-8.7, 0.255, 6.973], [-11.943, 5.874, 6.973], [-11.059, 1.277, 6.973], [-3.686, 7.917, 6.973], [-2.802, 3.32, 6.973], [-7.815, 6.896, 6.973], [-6.93, 2.298, 6.973]]}}, {"contact_thickness": "7 planes", "contact_strains": [0.0272, -0.0254], "area_A2": 119.3, "weight": 0.5, "values": {"electron_barrier_eV": 0.716, "hole_barrier_eV": 0.66, "work_function_of_slab_underside_eV": 4.388, "vacuum_level_change_on_adding_sheet_eV": -0.049, "rigid_work_of_separation_J_per_m2": 1.881, "spacing_between_outer_planes_A": 2.433}, "largest_force_eV_per_A": 0.017, "structure_from_learned_potential": {"cell_A": [[-1.769, 9.194, 0.0], [-12.386, -3.065, 0.0], [0.0, 0.0, 28.006]], "symbols": ["Mo", "Te", "Te", "Mo", "Te", "Te", "Mo", "Te", "Te", "Mo", "Te", "Te", "Mo", "Te", "Te", "Mo", "Te", "Te", "Mo", "Te", "Te", "Mo", "Te", "Te", "Mo", "Te", "Te", "Mo", "Te", "Te", "Mo", "Te", "Te", "Ru", "Ru", "Ru", "Ru", "Ru", "Ru", "Ru", "Ru", "Ru", "Ru", "Ru", "Ru", "Ru", "Ru", "Ru", "Ru", "Ru", "Ru", "Ru", "Ru", "Ru", "Ru", "Ru", "Ru", "Ru", "Ru", "Ru", "Ru", "Ru", "Ru", "Ru", "Ru", "Ru", "Ru", "Ru", "Ru", "Ru", "Ru", "Ru", "Ru", "Ru", "Ru", "Ru", "Ru", "Ru", "Ru", "Ru", "Ru", "Ru", "Ru", "Ru", "Ru", "Ru", "Ru", "Ru", "Ru", "Ru", "Ru", "Ru", "Ru", "Ru", "Ru", "Ru", "Ru", "Ru", "Ru", "Ru", "Ru", "Ru", "Ru", "Ru", "Ru", "Ru", "Ru", "Ru", "Ru", "Ru", "Ru", "Ru", "Ru", "Ru", "Ru", "Ru", "Ru"], "positions_A": [[-16.612, 5.316, 19.172], [-16.653, 7.382, 20.95], [-16.669, 7.396, 17.431], [-18.457, 8.42, 19.177], [-18.398, 10.455, 20.966], [-18.43, 10.497, 17.321], [-13.144, 5.299, 19.156], [-13.106, 7.351, 20.948], [-13.154, 7.361, 17.317], [-14.868, 8.4, 19.184], [-14.893, 10.448, 20.974], [-14.866, 10.464, 17.437], [-16.654, 11.511, 19.184], [-16.638, 13.508, 20.98], [-16.695, 13.547, 17.168], [-9.593, 5.336, 19.212], [-9.586, 7.387, 20.991], [-9.575, 7.391, 17.429], [-11.349, 8.424, 19.196], [-11.33, 10.436, 21.006], [-11.356, 10.474, 17.346], [-13.092, 11.466, 19.218], [-13.134, 13.514, 20.987], [-13.112, 13.494, 17.404], [-6.002, 5.369, 19.195], [-6.007, 7.398, 20.986], [-6.043, 7.414, 17.405], [-7.802, 8.425, 19.219], [-7.793, 10.457, 20.999], [-7.829, 10.444, 17.342], [-9.569, 11.44, 19.2], [-9.551, 13.514, 20.972], [-9.578, 13.512, 17.435], [-0.881, 4.607, 14.897], [-0.023, -0.064, 15.008], [-5.051, 3.564, 14.918], [-4.148, -1.036, 14.907], [-9.18, 2.501, 14.938], [-8.255, -2.016, 14.896], [-11.48, 3.598, 14.903], [-10.576, -1.001, 14.925], [-3.218, 5.686, 15.011], [-2.357, 1.016, 14.891], [-7.374, 4.571, 14.896], [-6.453, 0.053, 14.932], [-1.325, 6.901, 13.625], [-0.432, 2.304, 13.646], [-5.436, 5.879, 13.645], [-4.569, 1.295, 13.619], [-9.582, 4.863, 13.628], [-8.685, 0.262, 13.624], [-11.957, 5.871, 13.644], [-11.056, 1.258, 13.618], [-3.683, 7.912, 13.621], [-2.805, 3.314, 13.646], [-7.812, 6.883, 13.627], [-6.94, 2.292, 13.624], [-1.769, 9.194, 12.286], [-0.885, 4.597, 12.286], [-5.898, 8.172, 12.286], [-5.013, 3.576, 12.286], [-10.027, 7.151, 12.286], [-9.142, 2.554, 12.286], [-10.616, -1.022, 12.286], [-11.501, 3.576, 12.286], [-2.359, 1.022, 12.286], [-3.244, 5.619, 12.286], [-6.488, 0.0, 12.286], [-7.372, 4.597, 12.286], [-0.442, 2.298, 10.944], [-1.327, 6.896, 10.944], [-4.571, 1.277, 10.944], [-5.456, 5.874, 10.944], [-8.7, 0.255, 10.944], [-9.584, 4.852, 10.944], [-11.059, 1.277, 10.944], [-11.943, 5.874, 10.944], [-2.802, 3.32, 10.944], [-3.686, 7.917, 10.944], [-6.93, 2.298, 10.944], [-7.815, 6.896, 10.944], [-0.885, 4.597, 9.57], [-1.769, 9.194, 9.57], [-5.013, 3.576, 9.57], [-5.898, 8.172, 9.57], [-9.142, 2.554, 9.57], [-10.027, 7.151, 9.57], [-11.501, 3.576, 9.57], [-10.616, -1.022, 9.57], [-3.244, 5.619, 9.57], [-2.359, 1.022, 9.57], [-7.372, 4.597, 9.57], [-6.488, 0.0, 9.57], [-1.327, 6.896, 8.235], [-0.442, 2.298, 8.235], [-5.456, 5.874, 8.235], [-4.571, 1.277, 8.235], [-9.584, 4.852, 8.235], [-8.7, 0.255, 8.235], [-11.943, 5.874, 8.235], [-11.059, 1.277, 8.235], [-3.686, 7.917, 8.235], [-2.802, 3.32, 8.235], [-7.815, 6.896, 8.235], [-6.93, 2.298, 8.235], [-1.769, 9.194, 7.0], [-0.885, 4.597, 7.0], [-5.898, 8.172, 7.0], [-5.013, 3.576, 7.0], [-10.027, 7.151, 7.0], [-9.142, 2.554, 7.0], [-10.616, -1.022, 7.0], [-11.501, 3.576, 7.0], [-2.359, 1.022, 7.0], [-3.244, 5.619, 7.0], [-6.488, 0.0, 7.0], [-7.372, 4.597, 7.0]]}, "structure_after_dft": {"cell_A": [[-1.769, 9.194, 0.0], [-12.386, -3.065, 0.0], [0.0, 0.0, 28.006]], "symbols": ["Mo", "Te", "Te", "Mo", "Te", "Te", "Mo", "Te", "Te", "Mo", "Te", "Te", "Mo", "Te", "Te", "Mo", "Te", "Te", "Mo", "Te", "Te", "Mo", "Te", "Te", "Mo", "Te", "Te", "Mo", "Te", "Te", "Mo", "Te", "Te", "Ru", "Ru", "Ru", "Ru", "Ru", "Ru", "Ru", "Ru", "Ru", "Ru", "Ru", "Ru", "Ru", "Ru", "Ru", "Ru", "Ru", "Ru", "Ru", "Ru", "Ru", "Ru", "Ru", "Ru", "Ru", "Ru", "Ru", "Ru", "Ru", "Ru", "Ru", "Ru", "Ru", "Ru", "Ru", "Ru", "Ru", "Ru", "Ru", "Ru", "Ru", "Ru", "Ru", "Ru", "Ru", "Ru", "Ru", "Ru", "Ru", "Ru", "Ru", "Ru", "Ru", "Ru", "Ru", "Ru", "Ru", "Ru", "Ru", "Ru", "Ru", "Ru", "Ru", "Ru", "Ru", "Ru", "Ru", "Ru", "Ru", "Ru", "Ru", "Ru", "Ru", "Ru", "Ru", "Ru", "Ru", "Ru", "Ru", "Ru", "Ru", "Ru", "Ru", "Ru"], "positions_A": [[-16.594, 5.318, 19.168], [-16.641, 7.378, 20.955], [-16.644, 7.387, 17.423], [-18.43, 8.406, 19.164], [-18.374, 10.452, 20.951], [-18.416, 10.49, 17.324], [-13.116, 5.314, 19.151], [-13.089, 7.36, 20.953], [-13.142, 7.362, 17.323], [-14.853, 8.386, 19.181], [-14.889, 10.445, 20.965], [-14.841, 10.445, 17.429], [-16.631, 11.511, 19.153], [-16.617, 13.509, 20.969], [-16.67, 13.559, 17.186], [-9.565, 5.314, 19.211], [-9.586, 7.379, 20.982], [-9.563, 7.363, 17.429], [-11.34, 8.424, 19.169], [-11.311, 10.436, 20.998], [-11.317, 10.504, 17.376], [-13.077, 11.46, 19.219], [-13.121, 13.511, 20.99], [-13.091, 13.479, 17.418], [-5.986, 5.36, 19.186], [-5.988, 7.392, 20.988], [-6.022, 7.416, 17.415], [-7.789, 8.406, 19.224], [-7.768, 10.45, 21.006], [-7.818, 10.41, 17.378], [-9.534, 11.452, 19.207], [-9.531, 13.517, 20.988], [-9.549, 13.514, 17.432], [-0.874, 4.56, 14.908], [-0.013, -0.09, 15.001], [-5.028, 3.487, 14.933], [-4.153, -1.101, 14.924], [-9.178, 2.393, 14.963], [-8.218, -2.037, 14.909], [-11.494, 3.666, 14.921], [-10.598, -0.916, 14.955], [-3.24, 5.725, 15.031], [-2.369, 1.053, 14.897], [-7.414, 4.584, 14.908], [-6.471, 0.175, 14.967], [-1.326, 6.903, 13.608], [-0.431, 2.294, 13.63], [-5.453, 5.853, 13.642], [-4.577, 1.278, 13.593], [-9.595, 4.847, 13.614], [-8.696, 0.254, 13.594], [-11.944, 5.895, 13.635], [-11.062, 1.278, 13.595], [-3.698, 7.908, 13.616], [-2.802, 3.322, 13.621], [-7.806, 6.893, 13.61], [-6.941, 2.302, 13.6], [-1.769, 9.194, 12.278], [-0.885, 4.597, 12.278], [-5.898, 8.172, 12.278], [-5.013, 3.576, 12.278], [-10.027, 7.151, 12.278], [-9.142, 2.554, 12.278], [-10.616, -1.022, 12.278], [-11.501, 3.576, 12.278], [-2.359, 1.022, 12.278], [-3.244, 5.619, 12.278], [-6.488, 0.0, 12.278], [-7.372, 4.597, 12.278], [-0.442, 2.298, 10.944], [-1.327, 6.896, 10.944], [-4.571, 1.277, 10.944], [-5.456, 5.874, 10.944], [-8.7, 0.255, 10.944], [-9.584, 4.852, 10.944], [-11.059, 1.277, 10.944], [-11.943, 5.874, 10.944], [-2.802, 3.32, 10.944], [-3.686, 7.917, 10.944], [-6.93, 2.298, 10.944], [-7.815, 6.896, 10.944], [-0.885, 4.597, 9.57], [-1.769, 9.194, 9.57], [-5.013, 3.576, 9.57], [-5.898, 8.172, 9.57], [-9.142, 2.554, 9.57], [-10.027, 7.151, 9.57], [-11.501, 3.576, 9.57], [-10.616, -1.022, 9.57], [-3.244, 5.619, 9.57], [-2.359, 1.022, 9.57], [-7.372, 4.597, 9.57], [-6.488, 0.0, 9.57], [-1.327, 6.896, 8.233], [-0.442, 2.298, 8.233], [-5.456, 5.874, 8.233], [-4.571, 1.277, 8.233], [-9.584, 4.852, 8.233], [-8.7, 0.255, 8.233], [-11.943, 5.874, 8.233], [-11.059, 1.277, 8.233], [-3.686, 7.917, 8.233], [-2.802, 3.32, 8.233], [-7.815, 6.896, 8.233], [-6.93, 2.298, 8.233], [-1.769, 9.194, 6.98], [-0.885, 4.597, 6.98], [-5.898, 8.172, 6.98], [-5.013, 3.576, 6.98], [-10.027, 7.151, 6.98], [-9.142, 2.554, 6.98], [-10.616, -1.022, 6.98], [-11.501, 3.576, 6.98], [-2.359, 1.022, 6.98], [-3.244, 5.619, 6.98], [-6.488, 0.0, 6.98], [-7.372, 4.597, 6.98]]}}], "notes_on_the_results": {"notes": ["the sheet is chemically bound, by over 1 J/m², so mixed states may lie in its gap, and the barriers only say where the free sheet's edges would lie"]}, "run_times": ["starting structure from the learned potential PET-MAD, 2 runs (105 to 117 atoms): 45 to 46 s each on 16 vCPUs (Intel Xeon).", "r²SCAN+rVV10 relaxation in our DFT code, 2 runs (105 to 117 atoms): 398 to 436 s each on 60 vCPUs (AMD EPYC).", "r²SCAN+rVV10 single point in our DFT code, 2 runs (105 to 117 atoms): 130 to 175 s each on 60 vCPUs (AMD EPYC).", "r²SCAN+rVV10 single points on the whole and its two parts in our DFT code, 2 runs (105 to 117 atoms): 141 to 175 s each on 60 vCPUs (AMD EPYC)."]}